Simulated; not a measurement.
{"formula": "VFe3Ni4", "space_group": "I4/mmm", "property": "magnetic moments under pressure", "method": {"name": "r²SCAN, from cells of slightly less and more volume with the shape and atoms relaxed, at 0 K", "program": "dft", "known_error": "In our tests of r²SCAN on three strongly magnetic metals, the net moment's fall with pressure was within 12% of the measured one in two of them, but three times too small in YFe₂, and in 29 crystals whose d ln m/d ln V was 1 or more, another meta-GGA found no magnetic order in half, and typically differed by a factor of two in the rest."}, "notes": ["The remaining notes are on the crystal's structure and ground state.", "r²SCAN puts the magnetic metals Cr, Fe and Co too low in energy beside many of their compounds, so one that has been made can seem unstable, most of all where that element is among its competing phases.", "r²SCAN can give a metal moments that are too large, or that the real one lacks, and can choose the wrong order."], "values": {"log_moment_slope_with_log_volume": 0.87, "hydrostatic_bulk_modulus_GPa": 192}, "structure": {"cell": {"a": 3.533, "c": 14.459}, "sites": [["V", "2a", 0, 0, 0], ["Fe", "2b", 0, 0, 0.5], ["Fe", "4e", 0, 0, 0.2518], ["Ni", "8g", 0, 0.5, 0.1248]], "relaxed_in": "r²SCAN", "starting_structure": "a calculated one from the Alexandria database"}, "ground_state": {"method": "r²SCAN", "program": "dft", "energy_above_hull_meV_per_atom": 22, "magnetic_order": "ferrimagnetic"}, "notes_on_the_results": {"notes": ["With 2% less and more volume (steps of 0.02 in ln V), and the shape and atoms relaxed, in the same magnetic order, the pressure changes by +4.01 and −3.66 GPa, which is a bulk modulus of 192 GPa. Each 1% of volume changes a by 0.35% and c by 0.29%.", "The integral of the spin density's size, which is 1.69 μB per atom, changes by −1.76% when squeezed and by +1.73% when stretched, so d ln m/d ln V is 0.87. The net moment changes by −0.070 and +0.063 μB per formula unit."]}, "run_times": {"this_property": ["r²SCAN relaxation in a fixed cell, 5 runs (8 atoms, 1,125 k-points, spin-polarised): from 8 s to 27 s (both of those: 1 step) on 16 vCPUs, summing to 76 s."]}}